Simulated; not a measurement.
{"formula": "La7Sc", "space_group": "Fm-3m", "property": "relaxed structure and formation energy", "method": {"name": "r²SCAN", "program": "dft", "known_error": "On alloys and other crystals with few anions or none in our tests, it missed measured formation enthalpies by 0.05 eV per atom and volumes by 1.5% on average. Its competing phases and elements may have used any of our builds. Put on one zero, their energies agreed within 0.13 meV per atom in nine of ten, but about one magnetic run in fifty ended in another state."}, "notes": ["A learned potential took the relaxation's first steps, and DFT finished it. No distortion of lower symmetry was looked for, except any that an order of spins or orbitals brings, so the crystal may be unstable against one.", "The hull is built from a list of measured and predicted phases of these elements, in the same method. Most of those were relaxed by a learned potential and then loosely by DFT, which in a few left the potential's cell as it was.", "In our tests the cohesive energies of 22 transition metals missed by 0.4 eV per atom on average, and a compound carries its elements' errors in proportion.", "The states at the Fermi level are averaged over about 0.1 eV.", "A label such as La1 counts that element's sites, in the structure's order.", "The formation energy is relative to double hcp La and hcp Sc (ferromagnetic in r²SCAN, unlike the real metal; the moments lower that metal by about 40 meV per Sc atom).", "Our list of phases has no other structure of this formula, so none was compared."], "caution": "Some of these results are doubtful; see the notes after them.", "values": {"formation_energy_eV_per_atom": 0.028, "energy_above_hull_meV_per_atom": 28, "cohesive_energy_eV_per_atom": 3.91, "band_gap_eV": 0.0, "states_at_fermi_level_per_eV_per_atom": 1.38, "unenhanced_sommerfeld_coefficient_mJ_per_K2_per_mol_of_atoms": 3.26, "density_g_per_cm3": 6.0, "volume_Å3_per_atom": 35.21, "magnetic_order": "antiferromagnetic", "kind_of_order_is_decided_in_this_method": true, "net_moment_μB_per_formula_unit": 0.0, "dimensions_of_bonding": 3, "is_polar": false, "nearest_neighbours_Å": {"La–La": 3.68, "La–Sc": 3.68}, "neighbours": {"La1": "12 La at 3.68 Å [cuboctahedron]", "La2": "10 La at 3.68 Å and 2 Sc at 3.68 Å [cuboctahedron]", "Sc": "12 La at 3.68 Å [cuboctahedron]"}, "lowest_mixture_of_other_formulas": [{"formula": "La", "share_of_atoms": 0.875}, {"formula": "Sc", "share_of_atoms": 0.125}], "energy_above_that_mixture_meV_per_atom": 28}, "structure": {"cell": {"a": 10.406}, "sites": [["La", "4a", 0, 0, 0], ["La", "24d", 0, 0.25, 0.25], ["Sc", "4b", 0.5, 0.5, 0.5]], "relaxed_in": "r²SCAN", "before_relaxation": {"source": "a calculated one from the Alexandria database", "space_group": "Fm-3m", "cell": {"a": 10.37}, "sites": [["La", "4a", 0, 0, 0], ["La", "24d", 0, 0.25, 0.25], ["Sc", "4b", 0.5, 0.5, 0.5]]}}, "notes_on_the_results": {"notes": ["The relaxed crystal is itself among the listed phases, one from Alexandria.", "Only some starts reach its moments, and DFT often gives such a metal moments that the real one lacks, so this one's may not be real."]}, "run_times": {"relaxation_and_ground_state": ["The learned potential PET-MAD, first guess at the structure, which DFT may not use (8 atoms): 13 s on 4 vCPUs (AMD EPYC).", "r²SCAN single point, 13 runs: from 7 s (8 atoms, 5×5×5 k-mesh, light settings) to 45 s (16 atoms, 64 k-points, spin-polarised, light settings) on 4 vCPUs (AMD EPYC), summing to 3.5 min.", "r²SCAN single point (16 atoms, 64 k-points, spin-polarised, light settings): 19 s on 16 vCPUs (AMD EPYC).", "r²SCAN relaxation, 2 runs (8 atoms, 5×5×5 k-mesh, 4 steps): 14 to 15 s each on 4 vCPUs (AMD EPYC).", "r²SCAN relaxation, 3 runs (4 steps): from 9 s (8 atoms, 7×7×7 k-mesh) to 1.7 min (16 atoms, 256 k-points, spin-polarised) on 16 vCPUs (AMD EPYC), summing to 2.0 min.", "r²SCAN single point with band energies (16 atoms, 256 k-points, bands at 48 k-points, spin-polarised): 2.0 min on 16 vCPUs (AMD EPYC).", "Together these used 86 vCPU-minutes."]}}